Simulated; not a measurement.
{"formula": "C20H15BrO3S", "space_group": "P2_1", "property": "band gap", "method": {"name": "HSE06, without phonons or spin–orbit coupling, but for the values that name the coupling", "program": "dft", "known_error": ""}, "notes": ["Coordinates of k are in the reciprocal axes of the conventional cell."], "structure": {"cell": {"a": 8.772, "b": 7.337, "c": 13.533, "beta": 108.77}, "sites": [["C", "2a", 0.0066, 0, 0.3606], ["C", "2a", 0.0303, 0.9748, 0.2573], ["C", "2a", 0.0986, 0.4709, 0.8292], ["C", "2a", 0.1108, 0.4396, 0.9401], ["C", "2a", 0.162, 0.937, 0.0698], ["C", "2a", 0.1757, 0.5326, 0.5462], ["C", "2a", 0.1867, 0.944, 0.8877], ["C", "2a", 0.177, 0.6089, 0.2672], ["C", "2a", 0.2058, 0.9522, 0.2665], ["C", "2a", 0.2405, 0.9775, 0.9952], ["C", "2a", 0.2376, 0.4366, 0.3001], ["C", "2a", 0.2451, 0.9916, 0.1688], ["C", "2a", 0.2691, 0.763, 0.3058], ["C", "2a", 0.2807, 0.0032, 0.8295], ["C", "2a", 0.3895, 0.0652, 0.0419], ["C", "2a", 0.3908, 0.4171, 0.3719], ["C", "2a", 0.4226, 0.7429, 0.3777], ["C", "2a", 0.4296, 0.0896, 0.8754], ["C", "2a", 0.4844, 0.1203, 0.9823], ["C", "2a", 0.4835, 0.5707, 0.411], ["H", "2a", 0.0573, 0.6248, 0.2118], ["H", "2a", 0.0734, 0.8746, 0.8522], ["H", "2a", 0.1019, 0.6438, 0.5027], ["H", "2a", 0.1283, 0.5702, 0.9821], ["H", "2a", 0.1492, 0.4073, 0.5004], ["H", "2a", 0.1639, 0.3177, 0.27], ["H", "2a", 0.2149, 0.4933, 0.8186], ["H", "2a", 0.2171, 0.3561, 0.9769], ["H", "2a", 0.2722, 0.0476, 0.3272], ["H", "2a", 0.3025, 0.567, 0.5664], ["H", "2a", 0.3963, 0.0561, 0.5337], ["H", "2a", 0.402, 0.6892, 0.9818], ["H", "2a", 0.4389, 0.283, 0.3982], ["H", "2a", 0.495, 0.8627, 0.4079], ["H", "2a", 0.5005, 0.133, 0.8272], ["O", "2a", 0.0197, 0.8444, 0.0417], ["O", "2a", 0.1183, 0.014, 0.4418], ["O", "2a", 0.1474, 0.5052, 0.6441], ["S", "2a", 0.4256, 0.0971, 0.1745], ["Br", "2a", 0.202, 0.9768, 0.6825]], "relaxed_in": "r²SCAN+rVV10", "starting_structure": "a measured one from the Crystallography Open Database"}, "values": {"band_gap_eV": 3.85, "gap_type": "direct", "valence_top_at": "zone-boundary point k = (0, 0, 0.5)", "conduction_bottom_at": "zone-boundary point k = (0, 0, 0.5)", "least_direct_gap_eV": 3.85, "band_gap_with_spin_orbit_eV": 3.85}, "ground_state": {"method": "r²SCAN+rVV10", "program": "dft", "energy_above_hull_meV_per_atom": 237, "band_gap_eV": 3.07, "magnetic_order": "none"}, "notes_on_the_results": {"notes": ["The conduction bands are as low at Γ, to within 0.01 eV.", "Spin–orbit coupling doesn't change the gap in r²SCAN on this structure, and so is taken not to change HSE06's."]}, "run_times": {"this_property": ["HSE06 single point with band energies (80 atoms, 9 k-points, bands at 8 k-points): 2.1 min on 32 vCPUs (Intel Xeon).", "r²SCAN single point, 2 runs (80 atoms): 12 s (12 k-points) and 22 s (48 k-points) on 16 vCPUs (AMD EPYC).", "r²SCAN single point with band energies, 2 runs (80 atoms, 12 k-points): 32 s (bands at 44 k-points) and 44 s (bands at 60 k-points) on 16 vCPUs (AMD EPYC).", "r²SCAN+SOC single point with band energies (80 atoms, 12 k-points, with a search for the band edges over many further k-points): 4.1 min on 16 vCPUs (AMD EPYC).", "Together these used 2.7 vCPU-hours.", "Of these, the runs added for a study of the band edges with spin–orbit coupling (methods run: r²SCAN, r²SCAN+SOC) used 95 vCPU-minutes.", "A calculation may also rest on runs that weren't added for it."]}}